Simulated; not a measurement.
{"formula": "TeO2", "space_group": "P-1", "property": "large polarons", "method": {"name": "r²SCAN+rVV10, by Fröhlich's model and Feynman's solution of it, from the band masses, the Born charges and the vibrations at Γ, with the response to a field in r²SCAN", "program": "dft", "known_error": "In our tests on six simple semiconductors and halides, the electrons' coupling lay within 20% of the value that follows from measurements in five (listed by Devreese, arXiv:cond-mat/0004497) and was half of it in CuCl (whose measured phonon we took from memory), and holes, edges of d or f bands and compounds of Pb, Bi or Po weren't tested."}, "notes": ["Spin–orbit coupling is left out. Where an edge is made of the levels of Te, other than s levels, it can change that carrier's mass severalfold, and the other values change with the mass.", "Masses are in electron masses, at the polar phonons' energy from each band edge, and α is the Fröhlich coupling. The model leaves out short-range forces, which can trap a carrier whatever its α.", "Here k is in the reciprocal vectors of the cell that is given.", "The remaining notes are on the crystal's structure and ground state.", "The gap in r²SCAN+rVV10 is typically 20 to 30% too narrow, by our tests."], "values": {"electron_frohlich_coupling": 2.09, "electron_polaron_binding_meV": 127, "electron_polaron_mass_m_e": 1.2, "hole_frohlich_coupling": 3.59, "hole_polaron_binding_meV": 222, "hole_polaron_mass_m_e": null, "mean_longitudinal_polar_phonon_meV": 60}, "structure": {"cell": {"a": 5.586, "b": 6.968, "c": 7.85, "alpha": 107.04, "beta": 93.3, "gamma": 109.71}, "sites": [["Te", "2i", 0.034, 0.0363, 0.2492], ["Te", "2i", 0.2563, 0.6741, 0.9727], ["Te", "2i", 0.3824, 0.6327, 0.4132], ["O", "2i", 0.0251, 0.3487, 0.8869], ["O", "2i", 0.0905, 0.332, 0.2644], ["O", "2i", 0.2585, 0.0039, 0.0766], ["O", "2i", 0.2809, 0.0891, 0.4495], ["O", "2i", 0.382, 0.5144, 0.629], ["O", "2i", 0.4724, 0.6759, 0.1706]], "relaxed_in": "r²SCAN+rVV10", "starting_structure": "a calculated one from the Materials Project"}, "ground_state": {"method": "r²SCAN+rVV10", "program": "dft", "energy_above_hull_meV_per_atom": 31, "magnetic_order": "none"}, "notes_on_the_results": {"notes": ["ε∞ is 4.88 and ε₀ is 21.8, and 1/ε∞ − 1/ε₀, as a mean over directions, is 0.152. The longitudinal polar modes that screen most lie between 31 and 93 meV. One mean stands for them only roughly.", "Electrons, at a point near k = (0.11, 0.31, 0.05): the conductivity mass is 0.75, and α uses ⟨√m⟩² = 0.77. Summed over the polar modes, α is 2.09, and with a mean phonon of 59 meV the length √(ħ/2mω) is 9.1 Å. The polaron is bound by 127 meV, and its mass is 1.2. By direction and band, the masses run from about 0.43 to 1.4 or more, so one mass stands for them only roughly. Another valley at the zone-boundary point k = (0.5, −0.5, 0.5), 0.13 eV further from the gap, is left out.", "Holes, at a point near k = (0.33, 0.35, −0.28): the conductivity mass is 2.6, and α uses ⟨√m⟩² = 2.2. Summed over the polar modes, α is 3.59, and with a mean phonon of 59 meV the length √(ħ/2mω) is 5.4 Å. The polaron is bound by 222 meV, and its mass is 6.8. With the band's anisotropy, the coupling adds to the polaron's mass, to first order, as α = 4.27 would in a round band. By direction and band, the masses run from about 1.0 to 8.6 or more, so one mass stands for them only roughly. So heavy a carrier, with so short a length, may really be a small polaron, which this model doesn't describe. The band is no ellipsoid, and by a rough estimate its warping could change the polaron's mass by over a fifth. So the polaron's mass counts as no value.", "Each band within 0.12 eV of an edge is calculated out to 0.4 Å⁻¹ from it, and interpolated smoothly between the calculated directions. The conductivity mass is from the carriers' mean squared speed in those bands, by Boltzmann's weights. Their kT is set to two fifths of the phonons' energy, so that a parabolic band's current would be carried at that energy.", "For the coupling and the range of masses, a band is taken as a parabola in each direction, which understates α and the polaron's mass where it flattens further out. Where it doesn't reach the phonons' energy, the parabola is fitted where it comes nearest to that, and is rough. In the coupling, a split-off band counts by its Boltzmann factor at 300 K, or is left out if it's over 0.04 eV away and flat in some direction. A polaron's mass is the conductivity mass times the factor that Feynman's whole solution gives for the ellipsoid that best fits its band.", "The remaining notes are on the crystal's structure and ground state.", "The crystal lies 31 meV per atom above another structure of this formula, a measured one (COD 1530871) in space group P4_32_12, whose strongest bonds, judged by their lengths, form a three-dimensional network."]}, "run_times": {"this_property": ["r²SCAN+rVV10 finite-difference Γ-point phonons with their ground state (18 atoms, 48 k-points): 3.9 min on 16 vCPUs (AMD EPYC).", "r²SCAN DFPT permittivity and Born charges with their ground state (18 atoms, 48 k-points, further k-points of its own for the field's response): 27 s on 16 vCPUs (AMD EPYC).", "r²SCAN+rVV10 single point with band energies, 7 runs (18 atoms, 48 k-points): from 6 s (bands at 8 k-points) to 41 s (bands at 393 k-points) on 16 vCPUs (AMD EPYC), summing to 1.8 min.", "Together these used 98 vCPU-minutes."]}}